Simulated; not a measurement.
{"formula": "La2Pd4AuSi3", "space_group": "P-4m2", "property": "relaxed structure and formation energy", "method": {"name": "r²SCAN", "program": "dft", "known_error": "On alloys and other crystals with few anions or none in our tests, it missed measured formation enthalpies by 0.05 eV per atom and volumes by 1.5% on average. Its competing phases and elements may have used any of our builds. Put on one zero, their energies agreed within 0.13 meV per atom in nine of ten, but about one magnetic run in fifty ended in another state."}, "notes": ["A learned potential took the relaxation's first steps, and DFT finished it. No distortion of lower symmetry was looked for, except any that an order of spins or orbitals brings, so the crystal may be unstable against one.", "The values with spin–orbit coupling rest on a further run, with no atom moved. All the others leave it out.", "The hull is built from a list of measured and predicted phases of these elements, in the same method. Most of those were relaxed by a learned potential and then loosely by DFT, which in a few left the potential's cell as it was.", "In our tests the cohesive energies of 22 transition metals missed by 0.4 eV per atom on average, and a compound carries its elements' errors in proportion.", "The states at the Fermi level are averaged over about 0.1 eV.", "A label such as Pd1 counts that element's sites, in the structure's order.", "The formation energy is relative to double hcp La, fcc Pd (ferromagnetic in r²SCAN, unlike the real metal; the moments lower that metal by about 10 meV per Pd atom), fcc Au and diamond Si.", "Our list of phases has no other structure of this formula, so none was compared."], "structure": {"cell": {"a": 4.322, "c": 10.211}, "sites": [["La", "2g", 0, 0.5, 0.2554], ["Pd", "1a", 0, 0, 0], ["Pd", "1b", 0.5, 0.5, 0], ["Pd", "2g", 0, 0.5, 0.6498], ["Au", "1c", 0.5, 0.5, 0.5], ["Si", "1d", 0, 0, 0.5], ["Si", "2g", 0, 0.5, 0.8819]], "relaxed_in": "r²SCAN", "before_relaxation": {"source": "a calculated one from the Alexandria database", "space_group": "P-4m2", "cell": {"a": 4.331, "c": 10.31}, "sites": [["La", "2g", 0, 0.5, 0.2553], ["Pd", "1a", 0, 0, 0], ["Pd", "1b", 0.5, 0.5, 0], ["Pd", "2g", 0, 0.5, 0.6518], ["Au", "1c", 0.5, 0.5, 0.5], ["Si", "1d", 0, 0, 0.5], ["Si", "2g", 0, 0.5, 0.8824]]}}, "values": {"formation_energy_eV_per_atom": -0.845, "energy_above_hull_meV_per_atom": 71, "cohesive_energy_eV_per_atom": 5.01, "band_gap_eV": 0.0, "states_at_fermi_level_per_eV_per_atom": 0.55, "unenhanced_sommerfeld_coefficient_mJ_per_K2_per_mol_of_atoms": 1.3, "density_g_per_cm3": 8.57, "volume_Å3_per_atom": 19.07, "magnetic_order": "none", "formation_energy_with_spin_orbit_eV_per_atom": -0.847, "band_gap_with_spin_orbit_eV": 0.0, "states_at_fermi_level_with_spin_orbit_per_eV_per_atom": 0.55, "dimensions_of_bonding": 3, "is_polar": false, "nearest_neighbours_Å": {"Pd–Si": 2.37, "Pd–Au": 2.65, "La–Pd": 3.21}, "neighbours": {"La": "8 Pd (4 at 3.21 and 4 at 3.39 Å), 2 Au at 3.30 Å and 6 Si (2 at 3.30 and 4 at 3.36 Å) [1 more Si at 3.81 Å]", "Pd1 and Pd2": "4 Si at 2.47 Å, 4 Pd at 3.06 Å and 4 La at 3.39 Å", "Pd3": "3 Si (1 at 2.37 and 2 at 2.65 Å), 2 Au at 2.65 Å and 4 La at 3.21 Å", "Au": "4 Pd at 2.65 Å, 4 Si at 3.06 Å and 4 La at 3.30 Å [distorted cuboctahedron]", "Si1": "4 Pd at 2.65 Å, 4 Au at 3.06 Å and 4 La at 3.30 Å [distorted cuboctahedron]", "Si2": "5 Pd (1 at 2.37 and 4 at 2.47 Å) and 4 La at 3.36 Å [1 more La at 3.81 Å]"}, "shortest_distances_of_other_pairs_Å": {"Si–Si": 3.89}, "lowest_mixture_of_other_formulas": [{"formula": "LaPd2Si2", "space_group": "I4/mmm", "share_of_atoms": 0.643, "formation_energy_eV_per_atom": -0.958, "structure_is_from": "the Materials Project"}, {"formula": "La3Pd20Si6", "space_group": "Fm-3m", "share_of_atoms": 0.207, "formation_energy_eV_per_atom": -0.812, "structure_is_from": "the Materials Project"}, {"formula": "LaAu2", "space_group": "Imma", "share_of_atoms": 0.15, "formation_energy_eV_per_atom": -0.883, "structure_is_from": "the Materials Project"}], "energy_above_that_mixture_meV_per_atom": 71}, "notes_on_the_results": {"notes": ["No lower state came from starting with parallel or opposed spins."]}, "run_times": {"relaxation_and_ground_state": ["The learned potential PET-MAD, first guess at the structure, which DFT may not use (10 atoms): 14 s on 4 vCPUs (AMD EPYC).", "r²SCAN single point, 9 runs (10 atoms): from 8 s (192 k-points, light settings) to 39 s (192 k-points, spin-polarised, light settings) on 4 vCPUs, summing to 3.6 min.", "r²SCAN single point, 3 runs (20 atoms, spin-polarised, light settings): from 17 s (96 k-points) to 40 s (98 k-points) on 16 vCPUs, summing to 79 s.", "r²SCAN relaxation (10 atoms, 196 k-points, 5 steps): 35 s on 4 vCPUs (Intel Xeon).", "r²SCAN single point with band energies (10 atoms, 256 k-points, bands at 126 k-points): 10 s on 16 vCPUs (AMD EPYC).", "r²SCAN single point with density of states (10 atoms, 147 k-points, 1,176-point k-mesh for the density of states): 31 s on 4 vCPUs (Intel Xeon).", "r²SCAN+SOC single point with density of states (10 atoms, 147 k-points, 1,176-point k-mesh for the density of states): 80 s on 16 vCPUs (Intel Xeon).", "Together these used 65 vCPU-minutes."]}}